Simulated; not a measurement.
{"formula": "Sr5(AsO4)3(O2)", "space_group": "P6_3/m", "property": "magnetic moments under pressure", "method": {"name": "r²SCAN, from cells of slightly less and more volume with the shape and atoms relaxed, at 0 K", "program": "dft", "known_error": "In our tests of r²SCAN on three strongly magnetic metals, the net moment's fall with pressure was within 12% of the measured one in two of them, but three times too small in YFe₂, and in 29 crystals whose d ln m/d ln V was 1 or more, another meta-GGA found no magnetic order in half, and typically differed by a factor of two in the rest."}, "notes": ["The remaining notes are on the crystal's structure and ground state.", "r²SCAN can give a metal moments that are too large, or that the real one lacks, and can choose the wrong order."], "caution": "Some of these results are doubtful; see the notes after them.", "structure": {"cell": {"a": 10.071, "c": 7.369}, "sites": [["Sr", "4f", "1/3", "2/3", 0.0012], ["Sr", "6h", 0.0071, 0.2507, 0.25], ["As", "6h", 0.4024, 0.3705, 0.25], ["O", "4e", 0, 0, 0.0899], ["O", "6h", 0.1604, 0.675, 0.25], ["O", "6h", 0.5286, 0.1253, 0.25], ["O", "12i", 0.0932, 0.3481, 0.5662]], "relaxed_in": "r²SCAN", "starting_structure": "a guess, made by putting other elements into another crystal's structure, and relaxing or resizing it with learned potentials"}, "values": {"log_moment_slope_with_log_volume": null, "hydrostatic_bulk_modulus_GPa": 72.2}, "ground_state": {"method": "r²SCAN", "program": "dft", "energy_above_hull_meV_per_atom": 0, "magnetic_order": "ferromagnetic", "kind_of_order_is_decided_in_this_method": false}, "notes_on_the_results": {"notes": ["With 2% less and more volume (steps of 0.02 in ln V), and the shape and atoms relaxed, in the same magnetic order, the pressure changes by +1.53 and −1.36 GPa, which is a bulk modulus of 72.2 GPa. Each 1% of volume changes a by 0.42% and c by 0.17%.", "The moments are too weak for a slope, at 0.048 μB per atom. From the squeezed cell to the stretched one, the integral of the spin density's size is 0.048, 0.048 and 0.048 μB per atom.", "Its elastic constants didn't settle whether the structure is mechanically stable, and these results are for it with its symmetry kept.", "The remaining notes are on the crystal's structure and ground state.", "The magnetic order is undecided, since the lowest states are too close to rank with confidence.", "The crystal's O₂ or O₃ groups have unpaired electrons, which r²SCAN spreads into a band. The superoxides of K, Rb and Cs are really insulators (Kováčik et al., 2012, arXiv:1206.1423), and this crystal may well be one too."]}, "run_times": {"this_property": ["r²SCAN relaxation in a fixed cell, 7 runs (44 atoms, 80 k-points, spin-polarised): from 21 s (1 step) to 2.1 min (6 steps) on 16 vCPUs, summing to 7.4 min."]}}